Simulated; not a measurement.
{"formula": "HfS2", "space_group": "R-3m", "property": "point defect", "of": {"defect": "Gd on Hf's site"}, "method": {"name": "r²SCAN+rVV10 supercell at one k-point, searched from several starting structures in PBEsol, corrected for its size, and set against HSE06's band edges, with the 4f electrons of Gd held in the core, as many as Gd³⁺ has, but put in the valence for a final correction to the energy", "program": "VASP 6.6.1, with our DFT code for the band edges and the permittivity, and pydefect 0.10.1 for the correction", "known_error": "This sort of defect wasn't checked systematically, but donors' levels deeper than 0.1 eV were 0.4 eV from measured ones on average, and anion vacancies' 0.6 eV; any level at which the 4f shell of Gd gains or loses an electron is missing, and so is any charge that needs one; formation energies were 0.5 eV off for Schottky and Frenkel pairs, nearly all in halides, and a like calculation of neutral oxygen vacancies was 0.8 eV off. The correction for Gd's 4f electrons hasn't been checked against measurement."}, "notes": ["Charges from +1 to −1 were calculated, in a supercell of 48 atoms whose images lie 10.3 Å apart. There, at one mean-value k-point, away from Γ, VASP relaxed seven defect structures with PBEsol, and then, with r²SCAN+rVV10, the best at each charge that the defect held. A relaxation stops, often at its first step in the second functional, once it is predicted to gain under 4 meV more in the first or 8 meV in the second, and that gain is counted. One that runs out of steps may have up to 50 meV left. The size correction (after Kumagai and Oba) uses a static permittivity of 5 to 36 by axis.", "Only the nearest neighbours are listed, so longer bonds may be left out.", "The remaining notes are on the crystal's structure and ground state.", "The gap in r²SCAN+rVV10 is typically 20 to 30% too narrow, by our tests."], "caution": "Some of these results are doubtful; see the notes after them.", "structure": {"cell": {"a": 3.633, "c": 18.021}, "sites": [["Hf", "3a", 0, 0, 0], ["S", "6c", 0, 0, 0.2536]], "relaxed_in": "r²SCAN+rVV10", "starting_structure": "a calculated one from the Alexandria database"}, "values": {"host_band_gap_eV": 1.78, "stable_charges": [0, -1], "transition_levels": [{"charges": "0/-1", "above_valence_band_eV": 0.03, "below_conduction_band_eV": 1.75, "kind": "shallow acceptor"}], "formation_energy_with_fermi_level_at_valence_band_top_eV": {"0": 2.06, "-1": 2.09}, "formation_energy_with_fermi_level_in_mid_gap_eV": 1.2, "growth_for_these_energies": {"favours_the_defect": "most", "chemical_potentials_from_elements_at_0_K_eV": {"Gd": -5.83, "Hf": -5.05}, "in_equilibrium_with": ["solid HfS₃ from the Materials Project", "solid Gd₂HfS₅ from the Materials Project"]}}, "ground_state": {"method": "r²SCAN+rVV10", "program": "our DFT code", "energy_above_hull_meV_per_atom": 7, "magnetic_order": "none"}, "notes_on_the_results": {"notes": ["Aligned by the mean electrostatic potential, HSE06's valence-band top lies 0.31 eV below r²SCAN+rVV10's, and its conduction-band bottom 0.18 eV above r²SCAN+rVV10's, whose gap is 1.28 eV with the supercell's settings. These values leave out spin–orbit coupling, which hardly changes the ground state's gap. Unless it is said below, a deep level stays put while those edges move, so its depth changes by that edge's shift.", "The level (0/−1) is shallow: no deeper state of its hole was found by a search that began in PBEsol, and a hydrogen-like model with a calculated band mass of 0.79 free-electron masses binds it by roughly 0.031 eV.", "At a charge of −1, it has 6 S at 2.70 Å, where Hf had 6 S at 2.54 Å.", "The 4f electrons of Gd are held in the core, so any band edge, level or trapping that they would bring is left out. But the competing phases have those electrons in the valence. So VASP repeated the finished supercell that way at a charge of −1, with the atoms held and seven more unpaired electrons, and likewise the ferromagnetic metal. That moved the formation energy by +0.19 eV at −1, which the energies here include. The change at −1 is taken to hold at charges of +1 and 0 too, where Gd's own state is much the same.", "With the Fermi level at the valence-band top, the formation energy is 3.02 eV at a charge of +1. By these runs that charge is never stable, and in a larger cell the defect may not keep it.", "The remaining notes are on the crystal's structure and ground state.", "The crystal lies 7 meV per atom above another structure of this formula, in space group P-3m1."]}, "run_times": {"this_property": ["Our DFT code, r²SCAN single point, 2 runs (3 atoms): 3 s (196 k-points) and 4 s (500 k-points) on 4 vCPUs (AMD EPYC).", "Our DFT code, r²SCAN single point with band energies, 3 runs (3 atoms): from 5 s (196 k-points, bands at 16 k-points) to 6 s (196 k-points, bands at 99 k-points) on 4 vCPUs (AMD EPYC), summing to 16 s.", "Our DFT code, HSE06 single point with band energies (3 atoms, 256 k-points, bands at 3 k-points): 31 s on 16 vCPUs (AMD EPYC).", "Our DFT code, r²SCAN DFPT Γ-point phonons, permittivity and Born charges with their ground state (3 atoms, 242 k-points, further k-points of its own for the field's response): 21 s on 4 vCPUs (AMD EPYC).", "pydefect, finite-size charge corrections, 9 runs: 2 to 3 s each on 4 vCPUs, summing to 21 s.", "Its runs, timed or not, include those on the perfect crystal, and any on an element, but not those behind its hull of competing phases."]}}